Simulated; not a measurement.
{"formula": "CuZrF6", "space_group": "P-1", "property": "thermal expansion", "method": {"name": "the quasi-harmonic approximation to first order (Grüneisen's relation), by finite displacements in r²SCAN", "program": "The DFT code for the forces and stresses, with our own scripts for the phonons and their sums", "known_error": "In our test of r²SCAN on 31 insulators without moments, mostly simple and all bonded in three dimensions, which left out unsettled results, the mean coefficient near 300 K was typically 9% from the measured one, and nine in ten were within 20%."}, "notes": ["Wavevectors q are in the reciprocal axes of the conventional cell.", "The remaining notes are on the crystal's structure and ground state.", "r²SCAN can choose the wrong magnetic order, or give one to a crystal that really has none."], "caution": "Some of these results are doubtful; see the notes after them.", "structure": {"cell": {"a": 5.218, "b": 5.287, "c": 5.51, "alpha": 62.31, "beta": 89.77, "gamma": 62.03}, "sites": [["Cu", "1a", 0, 0, 0], ["Zr", "1f", 0.5, 0, 0.5], ["F", "2i", 0.1414, 0.1042, 0.2429], ["F", "2i", 0.2386, 0.1133, 0.7523], ["F", "2i", 0.3823, 0.4767, 0.2623]], "relaxed_in": "r²SCAN", "starting_structure": "a calculated one from the Materials Project"}, "values": {"mean_linear_expansion_at_300_K_1e-6_per_K": null}, "ground_state": {"method": "r²SCAN", "program": "dft", "energy_above_hull_meV_per_atom": 44, "magnetic_order": "antiferromagnetic"}, "notes_on_the_results": {"notes": ["The expansion isn't settled, since its modes vary too much over the zone: a set of wavevectors and a finer one give mean linear coefficients of 42.3 and 29.5 × 10⁻⁶/K, and differ by up to 241.9 in one direction. The numbers that follow may be far off, and aren't counted as results. The phonons are frozen waves at 4 special wavevectors, in supercells of up to 32 atoms, with the crystal pulled and pushed by up to 0.8%. As a check, a set that samples the zone more coarsely (one special wavevector, in a supercell of 32 atoms) gives a mean coefficient of 42.3 × 10⁻⁶/K and a mean Grüneisen parameter of 0.47, both at 300 K. In one direction the two sets' coefficients differ by up to 241.9 × 10⁻⁶/K. Both sets were chosen by the learned potential PET-OMat, which gives 50.8 × 10⁻⁶/K for the mean coefficient at 300 K, on a structure that the potential relaxed and DFT didn't.", "At 300 K the mean linear coefficient is 29.5 × 10⁻⁶/K: 104 along a, 71.0 along b and 51.4 along c. The mean coefficient is 26.1 at 200 K. By 400 K its length in one direction has changed by over 1.7%, beyond which this first-order theory isn't trusted. At face value, and if the crystal stays solid, it gives 30.9 at 400 K, 31.6 at 500 K, 32.2 at 700 K, 32.5 at 1000 K, 32.7 at 1300 K and an average of 31.8 from 300 to 1000 K, which isn't counted as a result. The modes and the stiffness are kept as at 0 K, so above 300 K a real crystal's coefficient usually rises further than these do. At 100 K these wavevectors give 15.8, which may be far off, since they stand poorly for the lowest modes.", "At 300 K the coefficient is the mean Grüneisen parameter, 0.33, times the heat capacity, 2.43 J/(K cm³), over three times the bulk modulus, 9.0 GPa by Reuss's bound, all at the volume that zero-point motion gives at 0 K. The first two multiply to the thermal pressure coefficient, by which the pressure rises at fixed volume: 0.79 MPa/K. The full quasi-harmonic approximation, which lets the crystal soften as it swells, runs away by 300 K. Here the full approximation takes each frequency as a straight line in the strain. In our test on seven cubic crystals, a fifth to a third of its rise over the first-order value came from that simplification.", "The lowest third of the modes, at 104 cm⁻¹ on average and with 70% of their kinetic energy on F, have a Grüneisen parameter of 0.30, and add 10.5 × 10⁻⁶/K to the mean coefficient. For the middle third (208 cm⁻¹, 79% on F) those are 0.36 and 11.8, and for the highest (475 cm⁻¹, 76% on F) 0.31 and 7.2. In the coarser set of wavevectors the parameters differ from these by up to 0.39, and the frequencies by up to 4%.", "Modes with a negative Grüneisen parameter, which stiffen as the crystal swells, take 9.7 × 10⁻⁶/K from the mean coefficient, which is 25% of what the rest adds. In the coarser set that share is 7%. They lie at 99 cm⁻¹ on average, with 66% of their kinetic energy on F.", "In so low a symmetry the expansion's principal directions needn't be the cell's axes. The three principal coefficients are −96.3, 61.8 and 124 × 10⁻⁶/K at 300 K. The lowest lies at 78° to a, 64° to b and 71° to c, and the highest at 27° to a, 36° to b and 70° to c. At that rate α changes by −5.28°, β changes by −0.93° and γ changes by −6.04° for each 1000 K.", "Zero-point motion changes the static crystal's volume by +1.65%, and warming to 300 K by a further +1.68%, which makes 14.77 Å³ per atom. The bulk modulus, 8.9 GPa in the static crystal, changes far more steeply with that than a crystal's usually does. So it isn't given when warm, and the coefficients, which are divided by it, are less sure. The heat capacity at 300 K is 21.3 J/(K·mol of atoms) at constant volume, and 21.4 at constant pressure.", "The calculated modes' frequencies follow, in cm⁻¹ at the volume of 0 K, with each one's Grüneisen parameter under an even pressure in brackets. At q = (0, 0, 1/2), which stands for 25.0% of the zone: 19 (−3.35), 78 (0.90), 90 (0.76), 105 (0.80), 111 (0.12), 138 (0.32), 141 (0.81), 152 (−0.24), 161 (0.63), 191 (0.23), 196 (0.29), 204 (−0.47), 204 (0.28), 207 (0.09), 249 (0.57), 279 (0.78), 301 (0.75), 305 (1.08), 354 (0.43), 486 (0.11), 507 (0.06), 511 (0.04), 632 (0.01), 645 (0.10). At q = (0, 1/2, 1/2), which stands for 25.0% of the zone: 25 (1.28), 71 (1.13), 79 (0.63), 110 (0.46), 112 (0.53), 116 (0.32), 144 (0.78), 162 (−0.17), 168 (0.75), 175 (−0.40), 192 (0.19), 207 (0.10), 219 (0.01), 220 (0.30), 247 (0.67), 264 (0.62), 289 (1.02), 319 (0.90), 360 (0.55), 489 (0.16), 507 (0.11), 510 (0.03), 630 (−0.04), 633 (−0.09). At q = (1/2, 0, 1/2), which stands for 25.0% of the zone: 58 (0.00), 62 (−0.04), 86 (−0.39), 108 (2.93), 117 (−0.41), 134 (−0.02), 134 (1.42), 157 (0.18), 158 (−0.46), 163 (−0.52), 180 (0.72), 190 (0.39), 208 (0.58), 221 (0.62), 247 (0.63), 256 (0.87), 346 (0.50), 374 (0.72), 440 (−0.17), 493 (0.05), 495 (0.06), 528 (0.15), 572 (0.04), 605 (−0.05). At q = (1/2, 1/2, 1/2), which stands for 25.0% of the zone: 58 (−0.73), 63 (0.28), 84 (−0.72), 110 (2.96), 118 (−0.22), 119 (−0.33), 141 (0.18), 143 (−0.08), 164 (−0.12), 171 (−0.03), 189 (1.12), 190 (0.14), 206 (0.43), 226 (1.20), 243 (0.50), 253 (0.76), 349 (0.64), 371 (0.54), 450 (0.36), 493 (0.07), 496 (0.09), 528 (0.14), 569 (−0.11), 606 (−0.03).", "In DFT the crystal has no imaginary mode at the wavevectors that were calculated for these numbers, near the volume that zero-point motion gives it. It is stable throughout the zone in the learned potential PET-OMat, on a structure that the potential relaxed and DFT didn't. Left out are defects, melting and other changes of phase, and any anharmonicity beyond the modes' shift with strain. The spins are held in their order of 0 K at every temperature, so the change of volume as that order is lost, as in Invar, is left out too, as is their heat capacity. Heat's excitation of an ion's low-lying d or f levels isn't calculated, so where such levels are unequally filled the axes can be far off.", "A separate calculation of its harmonic spectrum, by frozen waves, found no imaginary mode at its own wavevectors.", "The remaining notes are on the crystal's structure and ground state.", "The crystal's relaxation began in space group R-3 with 8 atoms in the primitive cell, and didn't keep that symmetry.", "Without a U, the gap in r²SCAN of a compound with moments on an open d shell can be several times too narrow."]}, "run_times": {"this_property": ["The learned potential PET-OMat, relaxation, and quasi-harmonic phonons in supercells (8-atom unit cell): 79 s on 4 vCPUs (Intel Xeon).", "r²SCAN single point (16 atoms, 108 k-points, spin-polarised): 21 s on 16 vCPUs (AMD EPYC).", "r²SCAN single point, 723 runs (spin-polarised): from 11 s (16 atoms, 108 k-points) to 2.7 min (32 atoms, 54 k-points) on 16 vCPUs (Intel Xeon), summing to 13 h.", "Together these used 202 vCPU-hours."]}}